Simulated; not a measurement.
{"formula": "VFeRuSi", "space_group": "F-43m", "property": "relaxed structure and formation energy", "method": {"name": "r²SCAN", "program": "dft", "known_error": "On magnetic metals in our tests, it missed measured formation enthalpies by 0.08 eV per atom and volumes by 2% on average. Its competing phases and elements may have used any of our builds. Put on one zero, their energies agreed within 0.13 meV per atom in nine of ten, but about one magnetic run in fifty ended in another state."}, "notes": ["A learned potential took the relaxation's first steps, and DFT finished it. No distortion of lower symmetry was looked for, except any that an order of spins or orbitals brings, so the crystal may be unstable against one.", "The hull is built from a list of measured and predicted phases of these elements, in the same method. Most of those were relaxed by a learned potential and then loosely by DFT, which in a few left the potential's cell as it was.", "In our tests the cohesive energies of 22 transition metals missed by 0.4 eV per atom on average, and a compound carries its elements' errors in proportion.", "The states at the Fermi level are averaged over about 0.1 eV.", "Our list of phases has no other structure of this formula, so none was compared.", "r²SCAN puts the magnetic metals Cr, Fe and Co too low in energy beside many of their compounds, so one that has been made can seem unstable, most of all where that element is among its competing phases. In our tests, the formation energies of CoSb, Co₂P, Zr₂Co, HfCo₂, FeGe, FeSi and Cr₃Si lay about 0.1 to 0.2 eV per atom above measured ones, but those of Pt's alloys with Cr or Fe (CrPt₃, FePt, FePt₃ and Fe₃Pt) lay about as far below.", "r²SCAN can give a metal moments that are too large, or that the real one lacks, and can choose the wrong order."], "caution": "Some of these results are doubtful; see the notes after them.", "values": {"formation_energy_eV_per_atom": -0.465, "energy_above_hull_meV_per_atom": 38, "cohesive_energy_eV_per_atom": 5.54, "band_gap_eV": 0.0, "states_at_fermi_level_per_eV_per_atom": 0.5, "unenhanced_sommerfeld_coefficient_mJ_per_K2_per_mol_of_atoms": 1.18, "density_g_per_cm3": 8.04, "volume_Å3_per_atom": 12.18, "magnetic_order": "antiferromagnetic", "kind_of_order_is_decided_in_this_method": true, "net_moment_μB_per_formula_unit": 0.0, "dimensions_of_bonding": 3, "is_polar": false, "nearest_neighbours_Å": {"Fe–Si": 2.51, "V–Fe": 2.51, "V–Ru": 2.51}, "neighbours": {"V": "4 Fe at 2.51 Å, 4 Ru at 2.51 Å and 6 Si at 2.90 Å", "Fe": "4 Si at 2.51 Å, 4 V at 2.51 Å and 6 Ru at 2.90 Å", "Ru": "4 V at 2.51 Å, 4 Si at 2.51 Å and 6 Fe at 2.90 Å", "Si": "4 Fe at 2.51 Å, 4 Ru at 2.51 Å and 6 V at 2.90 Å"}, "lowest_mixture_of_other_formulas": [{"formula": "Fe2VSi", "space_group": "Fm-3m", "share_of_atoms": 0.5, "formation_energy_eV_per_atom": -0.363, "structure_is_from": "the Materials Project"}, {"formula": "Ru2VSi", "space_group": "Fm-3m", "share_of_atoms": 0.5, "formation_energy_eV_per_atom": -0.643, "structure_is_from": "the Materials Project"}], "energy_above_that_mixture_meV_per_atom": 38}, "structure": {"cell": {"a": 5.797}, "sites": [["V", "4a", 0, 0, 0], ["Fe", "4c", 0.25, 0.25, 0.25], ["Ru", "4d", 0.75, 0.75, 0.75], ["Si", "4b", 0.5, 0.5, 0.5]], "relaxed_in": "r²SCAN", "before_relaxation": {"source": "a calculated one from the Open Quantum Materials Database", "space_group": "F-43m", "cell": {"a": 5.786}, "sites": [["V", "4a", 0, 0, 0], ["Fe", "4c", 0.25, 0.25, 0.25], ["Ru", "4d", 0.75, 0.75, 0.75], ["Si", "4b", 0.5, 0.5, 0.5]]}}, "notes_on_the_results": {"notes": ["The formation energy is relative to bcc V, ferromagnetic bcc Fe, hcp Ru and diamond Si.", "In its magnetic order, a distortion strains the crystal by up to 1.9%, which is averaged out in the structure that is given."]}, "run_times": {"relaxation_and_ground_state": ["The learned potential PET-OMat, first guess at the structure, which DFT may not use (4 atoms): 9 s on 4 vCPUs (AMD EPYC).", "r²SCAN single point, 12 runs: from 4 s (4 atoms, 1,024 k-points, light settings) to 41 s (8 atoms, 864 k-points, spin-polarised) on 4 vCPUs (AMD EPYC), summing to 4.2 min.", "r²SCAN relaxation, 2 runs (4 atoms, 9×9×9 k-mesh, spin-polarised): 11 s (4 steps) and 16 s (7 steps) on 4 vCPUs (AMD EPYC).", "r²SCAN relaxation, 5 runs (spin-polarised): from 8 s (4 atoms, 16×16×16 k-mesh, 4 steps) to 26 s (16 atoms, 200 k-points, 6 steps) on 16 vCPUs (AMD EPYC), summing to 81 s.", "r²SCAN single point, 2 runs (4 atoms, spin-polarised, light settings): 10 s (9×9×9 k-mesh) and 13 s (1,024 k-points) on 4 vCPUs (AMD EPYC).", "r²SCAN single point with band energies (8 atoms, 864 k-points, bands at 205 k-points, spin-polarised): 25 s on 16 vCPUs (AMD EPYC).", "Together these used 49 vCPU-minutes."]}}